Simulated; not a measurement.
{"formula": "BaLa3In4", "space_group": "Pmma", "property": "Bader charges", "method": {"name": "r²SCAN, with Bader's analysis of the density", "program": "our DFT code", "known_error": "In our tests on over 100 crystals, our DFT code's and VASP's mean charges of an element differed by 0.01 e in the median, and by about 0.3 e at most, in perchlorates, where our DFT code's match a calculation with all the electrons."}, "notes": ["Sites are numbered by element in the order of the structure's list, and are given only where an element's atoms differ by 0.05 e or more.", "A Bader charge is not an oxidation state: in a salt it's usually smaller, and in an alloy it also counts how the atoms share the space.", "Our own script averages the atoms' charges, and gives any maximum of the density on a bond between two like atoms of a non-metal or metalloid to those atoms.", "Electrons between the atoms, as in an electride, count as an atom's unless the density has a maximum there."], "caution": "The crystal's structure or ground state is in some doubt; see the notes after the results.", "values": {"mean_charges_e": {"Ba": 1.05, "La": 1.17, "In": -1.14}, "charges_of_unlike_sites_e": {"La1": 1.15, "La2": 1.2, "La3": 1.16}, "mean_basin_volumes_Å3": {"Ba": 28.7, "La": 27.1, "In": 37.0}}, "structure": {"cell": {"a": 11.512, "b": 7.548, "c": 5.946}, "sites": [["Ba", "2a", 0, 0, 0], ["La", "2b", 0, 0.5, 0], ["La", "2e", 0.25, 0, 0.4201], ["La", "2f", 0.25, 0.5, 0.4025], ["In", "4h", 0, 0.2717, 0.5], ["In", "4k", 0.25, 0.2738, 0.8882]], "relaxed_in": "r²SCAN", "starting_structure": "a calculated one from the Alexandria database"}, "ground_state": {"method": "r²SCAN", "program": "our DFT code", "energy_above_hull_meV_per_atom": 59, "magnetic_order": "antiferromagnetic", "kind_of_order_is_decided_in_this_method": false}, "notes_on_the_results": {"notes": ["The remaining notes are on the crystal's structure and ground state.", "The magnetic order is undecided, since the lowest states are too close to rank with confidence. Only some starts reach its moments, and DFT often gives such a metal moments that the real one lacks, so this one's may not be real."]}, "run_times": {"this_property": ["Our DFT code, r²SCAN single point with Bader charges (32 atoms, 90 k-points, spin-polarised): 4.7 min on 16 vCPUs (Intel Xeon)."]}}